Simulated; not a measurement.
{"formula": "InVO4", "space_group": "P2/c", "property": "point defect", "of": {"defect": "In on V's site"}, "method": {"name": "r²SCAN supercell at one k-point, searched from several starting structures in PBEsol, corrected for its size, and set against HSE06's band edges", "program": "VASP 6.6.1, with our DFT code for the band edges and the permittivity, and pydefect 0.10.1 for the correction", "known_error": "This sort of defect wasn't checked systematically, but donors' levels deeper than 0.1 eV were 0.4 eV from measured ones on average, and anion vacancies' 0.6 eV, and localised holes were up to 0.8 eV too deep; formation energies were 0.5 eV off for Schottky and Frenkel pairs, nearly all in halides, and a like calculation of neutral oxygen vacancies was 0.8 eV off."}, "notes": ["Charges from +2 to −2 were calculated, in a supercell of 96 atoms whose images lie 11.0 Å apart. There, at one mean-value k-point, away from Γ, VASP relaxed 20 defect structures with PBEsol, and then, with r²SCAN, the best at each charge that the defect held. A relaxation stops, often at its first step in the second functional, once it is predicted to gain under 4 meV more in the first or 8 meV in the second, and that gain is counted. One that runs out of steps may have up to 50 meV left. The size correction (after Kumagai and Oba) uses a static permittivity of 19 to 47 by axis.", "O₂ is taken as no richer than at 1000 K and 1 bar, and all else is at 0 K.", "Each charge's spin was chosen at a k-point that splits degenerate levels, and in PBEsol unless another came close there, so a higher one may be the true one. Only the nearest neighbours are listed, so longer bonds may be left out. In such a compound of V, HSE06's gap may be too wide as well as too narrow, and the levels' depths err with it. The edges' error also passes into the formation energies of charged states, and of those with a shallow or localised carrier.", "The remaining notes are on the crystal's structure and ground state.", "A real form can lie above another if it is made at high pressure or temperature. DFT can also misrank two forms, as r²SCAN puts rutile above anatase, and hcp Co above bcc.", "The gap in r²SCAN is typically 20 to 30% too narrow, by our tests."], "caution": "Some of these results are doubtful; see the notes after them.", "values": {"host_band_gap_eV": 3.04, "stable_charges": [-1, -2], "further_charges_may_be_stable": true, "transition_levels": [{"charges": "-1/-2", "above_valence_band_eV": 0.96, "below_conduction_band_eV": 2.07, "kind": "hole localised at the defect"}], "formation_energy_with_fermi_level_at_valence_band_top_eV": {"-1": 5.16, "-2": 6.13}, "formation_energy_with_fermi_level_in_mid_gap_eV": 3.09, "growth_for_these_energies": {"favours_the_defect": "most", "chemical_potentials_from_elements_at_0_K_eV": {"In": -2.98, "V": -6.04}, "in_equilibrium_with": ["the phases into which the crystal would decompose, in its place", "O₂ gas at 1000 K and 1 bar", "solid In₂O₃ from the Materials Project", "solid InV₃O₉ from Alexandria"]}, "opposite_growth": {"chemical_potentials_from_elements_at_0_K_eV": {"In": -1.98, "V": -4.38}, "in_equilibrium_with": ["the phases into which the crystal would decompose, in its place", "solid In₂O₃ from the Materials Project", "solid InV₃O₉ from Alexandria", "solid V₆O₁₃ from the Materials Project"], "adds_to_formation_energy_eV": 0.67}, "unpaired_electrons": {"-1": 1, "-2": 0}, "capture_of_a_carrier": {"charge_before": -1, "captures": "electron", "zero_phonon_line_eV": 2.07, "relaxation_energy_eV": 0.67, "mean_phonon_energy_meV": 51, "huang_rhys_factor": 13.2, "classical_barrier_to_nonradiative_capture_eV": 0.72, "emission_peak_if_radiative_eV": 1.4, "emission_width_at_300_K_eV": 0.5}}, "structure": {"cell": {"a": 4.737, "b": 5.632, "c": 4.942, "beta": 92.15}, "sites": [["In", "2e", 0, 0.2005, 0.25], ["V", "2f", 0.5, 0.6809, 0.25], ["O", "4g", 0.2515, 0.1235, 0.611], ["O", "4g", 0.2897, 0.4032, 0.0441]], "relaxed_in": "r²SCAN", "starting_structure": "a calculated one from the Materials Project"}, "ground_state": {"method": "r²SCAN", "program": "our DFT code", "energy_above_hull_meV_per_atom": 57, "magnetic_order": "none"}, "notes_on_the_results": {"notes": ["Aligned by the mean electrostatic potential, HSE06's valence-band top lies 0.66 eV below r²SCAN's, and its conduction-band bottom 0.43 eV above r²SCAN's, whose gap is 1.94 eV with the supercell's settings. Unless it is said below, a deep level stays put while those edges move, so its depth changes by that edge's shift.", "At the level (−1/−2) the hole is localised on a single O (one with 3 In neighbours). Its energy is taken from the orbital that it empties, in the distorted cell with that orbital filled, since r²SCAN would spread it out, and moves with the valence-band top from r²SCAN to HSE06. It isn't clear whether one of its orbitals shifts with a band edge from r²SCAN to HSE06, which leaves its donor level, its acceptor level and its level (+2/+1) unsettled.", "At a charge of −2, it has 6 O at 2.02 to 2.21 Å, where V had 6 O at 1.73 to 2.10 Å. At a charge of +1, with one unpaired electron and 71% of the atoms' spin on five O, it has 6 O at 2.01 to 2.16 Å, where V had 6 O at 1.73 to 2.10 Å. At a charge of +2, with four unpaired electrons and 67% of the atoms' spin on six O, it has 6 O at 2.12 Å, where V had 6 O at 1.73 to 2.10 Å. At a charge of −1 the defect has the localised hole. 76% of its orbital is on one O. The O's 3 bonds to In, of 2.02 to 2.06 Å, lengthen by 0.09 Å.", "These energies put the crystal 12 meV per atom above its competing phases of other formulas, which is within the functional's error, so it is taken as level with them, which narrows the chemical potentials' range or fixes them.", "At a charge of −1 the defect can capture an electron from the conduction-band bottom, which frees 2.07 eV. The atoms then move, by 2.3 amu^½ Å in mass-weighted distance, and give 0.67 eV to phonons, so the emission peaks at 1.40 eV. Of that relaxation, 0.24 eV is the correction for the cell's size, mostly for the ions' polarisation beyond it. The motion and its forces are only those within the cell. By the forces that set off that motion, the phonons' mean energy is 51 meV, and so the Huang–Rhys factor is 13. That makes the band 0.44 eV wide at half its height in the cold, and 0.50 eV at 300 K. The two states' parabolas cross 0.72 eV up, which is the classical barrier to capture without light. Any error in HSE06's gap passes into these energies. Stiff modes rule the phonons' mean energy, so the Huang–Rhys factor is a lower bound. In our tests in GaN, this method's emission peaks were 0.15 to 0.9 eV too low.", "The energy at a charge of +2 turns on whether one of its orbitals shifts with a band edge from r²SCAN to HSE06, so neither that nor its levels are settled. At a charge of +1, but for the move of the valence-band top to HSE06's, holes are bound hardly more deeply than in the perfect crystal, if at all, and may lie on the host. So that charge isn't counted. By this method a hole also traps itself in the perfect crystal, by perhaps 0.20 eV, so no more than the rest of its depth binds it to the defect. Whether a charge more positive than −1 is stable isn't known, since that turns on an energy that this method can't give.", "These numbers aren't settled, and are only for information. With the Fermi level at the valence-band top, the formation energy came out at 3.09 eV at a charge of +2, 3.66 eV at +1 and 4.45 eV at 0. Counted from the valence-band top, the runs put the level (+2/+1) at 0.57 eV and the level (+1/−1) at 0.75 eV.", "The remaining notes are on the crystal's structure and ground state.", "The crystal lies 57 meV per atom above another structure of this formula, a measured one (COD 2106117) in space group Cmcm."]}, "run_times": {"this_property": ["Our DFT code, r²SCAN single point (12 atoms, 72 k-points): 10 s on 4 vCPUs (AMD EPYC).", "Our DFT code, HSE06 single point with band energies (12 atoms, 72 k-points, bands at 2 k-points): 41 s on 16 vCPUs (AMD EPYC).", "Our DFT code, r²SCAN single point with band energies (12 atoms, 160 k-points, bands at 4 k-points): 9 s on 4 vCPUs (AMD EPYC).", "Our DFT code, r²SCAN DFPT Γ-point phonons, permittivity and Born charges with their ground state (12 atoms, 108 k-points, further k-points of its own for the field's response): 29 s on 16 vCPUs (AMD EPYC).", "pydefect, finite-size charge corrections, 28 runs: 1 to 3 s each on 4 vCPUs, summing to 60 s.", "Its runs, timed or not, include those on the perfect crystal, and any on an element, but not those behind its hull of competing phases."]}}